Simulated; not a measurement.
{"formula": "Y2Ti2O7", "space_group": "Fd-3m", "property": "vacancy", "of": {"defect": "O vacancy", "site": ["O", "48f", 0.4204, 0.125, 0.125], "charge": 0}, "method": {"name": "r²SCAN supercell, relaxed in a fixed cell", "program": "dft", "known_error": "In 25 pure metals the vacancy's energy was 0.3 eV from the measured one on average and up to 1.1 eV off, and O's in twelve oxides 0.8 eV and up to 1.9; no alloy or metallic compound was checked, and of magnetic compounds only two oxides, whose O vacancies were 0.3 and 0.9 eV too high."}, "notes": ["It is in a supercell of 88 atoms that repeats every 10.1 Å.", "In the compound the chemical potential of O is at most its element's, and wherever it is lower, the vacancy costs less by as much.", "Only the neutral defect was calculated, though in a crystal with a gap a charged one may cost less.", "An element's sites are numbered in the order in which the structure lists them.", "The remaining notes are on the crystal's structure and ground state.", "A real form can lie above another if it is made at high pressure or temperature. DFT can also misrank two forms, as r²SCAN puts rutile above anatase, and hcp Co above bcc.", "In a wide-gap oxide of Ti, V, Nb, Ta, Mo or W, the gap in r²SCAN is typically 0 to 15% below the measured edge of absorption, by our tests."], "values": {"formation_energy_with_its_atom_put_in_its_element_eV": 5.53, "the_same_with_no_atom_moved_eV": 6.33, "element_as": "O₂ molecules", "change_of_net_moment_muB": 0.0}, "structure": {"origin_choice": 2, "cell": {"a": 10.095}, "sites": [["Y", "16c", 0, 0, 0], ["Ti", "16d", 0.5, 0.5, 0.5], ["O", "8a", 0.125, 0.125, 0.125], ["O", "48f", 0.4204, 0.125, 0.125]], "relaxed_in": "r²SCAN", "starting_structure": "a measured one from the Crystallography Open Database"}, "ground_state": {"method": "r²SCAN", "program": "dft", "energy_above_hull_meV_per_atom": 9, "magnetic_order": "none"}, "notes_on_the_results": {"notes": ["Of the sites that DFT relaxed, the cheapest is O2.", "Relaxing moves the nearest atoms: 2 Ti by 0.07 Å outwards on average.", "The crystal's gap in r²SCAN is 3.28 eV, and the vacancy leaves 2.0 electrons in it, about 2.5 eV above the valence band.", "A learned potential (PET-OMat) gave DFT its first guess, and found no other low minimum by pushing the atoms around this vacancy. A further site was relaxed only with that potential, which puts O1 higher, though it can misrank them.", "The remaining notes are on the crystal's structure and ground state.", "The crystal lies 9 meV per atom above another structure of this formula, one built by analogy with a form of Nd₂Ti₂O₇, in space group P2_1."]}, "run_times": {"this_property": ["The learned potential PET-OMat, relaxations of a supercell with a vacancy (87 atoms, 2 defect positions): 42 s on 16 vCPUs (Intel Xeon).", "r²SCAN relaxation in a fixed cell, 2 runs (2×2×2 k-mesh): 35 s (88 atoms, 7 steps) and 69 s (87 atoms, 12 steps) on 16 vCPUs (AMD EPYC).", "r²SCAN single point, 4 runs (87 atoms): from 15 s (2×2×2 k-mesh) to 60 s (2×2×2 k-mesh, spin-polarised) on 16 vCPUs (AMD EPYC), summing to 3.0 min.", "r²SCAN single point, 2 runs (22 atoms): 7 s (32 k-points) and 10 s (108 k-points) on 4 vCPUs (AMD EPYC).", "Together these used 88 vCPU-minutes.", "Its runs, timed or not, include those on the perfect crystal, but not any shared ones behind its element's energy."]}}